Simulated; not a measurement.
{"material": "Al(111) on AlPO₄(10−12) (berlinite structure)", "family": "metal films on ceramics with which they would react", "design": {"metal": "Al(111)", "substrate": "AlPO4(10-12)"}, "interface": "Al(111) on AlPO₄(10−12) (berlinite structure)", "metal_structure": "fcc", "model": "A clean film on a clean face, at 0 K. It is strained to a common cell with at least six of its atoms to a layer, and never to a smaller one or a multiple of that, even where the two lattices match, so it usually meets the face at many different sites. The work of adhesion is the work to part them, or twice the metal's surface energy if that is less. The contact angle follows from it by the Young–Dupré equation.", "method": "r²SCAN+rVV10 with PAW, in the DFT code. The learned potential PET-MAD searched for the face's reconstruction and the film's placing, and DFT relaxed the lowest that it found, with the ceramic's lower half held and the film's outer layers rigid. There is no dipole correction. The search had left different reconstructions on the slab's top and its underside, and the film was laid on each. The first is the top's, and the second is the underside's, copied to the top. The work is counted from the more stable interface, which is the second, to the lower of the two bare slabs and of the two free films. The structures, the distances and the work before the sides relax are that interface's. The ceramic's surface energy is that of a slab with the lower of those two reconstructions on both sides, by r²SCAN+rVV10, with its own PAW datasets and a smooth cutoff centred on 540 eV. Each material's crystal, the ceramic's surface energy and the metal's were calculated once beforehand, and aren't among this design's timed runs. The crystals are from the DFT code, and a surface energy whose method isn't given above is from the DFT code.", "check_against_measurements": {"summary": "This method failed its check. On 45 pairs that would react, changes in the work of adhesion were 1.3 J/m² from those of liquid drops, mostly read at second hand, where 0.45 was allowed and predicting none gives 0.94. Under half of the large changes had the right sign. The drops' works were divided by 0.78, for temperature. A real drop lies on the products of its reaction, while this film lies on the unreacted crystal. The angle was not scored, and the height and any barrier are unchecked.", "properties": {}}, "caution": "Some of these results are doubtful; see the notes after them.", "work_of_adhesion_J_per_m2": 0.63, "work_to_part_J_per_m2": 0.63, "work_to_part_before_sides_relax_J_per_m2": 1.44, "work_to_part_by_PET_MAD_J_per_m2": 0.54, "given_back_as_sides_relax_J_per_m2": {"film": 0.07, "ceramic": 0.73}, "contact_angle_degrees": 113, "metal_surface_energy_J_per_m2": 1.03, "ceramic_surface_energy_mean_of_both_faces_J_per_m2": 1.08, "first_layer_above_highest_ceramic_atom_angstrom": 2.2, "first_layer_to_nearest_ceramic_atom": {"Al–O": {"least_angstrom": 1.81, "mean_angstrom": 3.11, "film_atoms": 10, "film_atoms_near_the_least": 2, "near_means_within_angstrom": 0.35}, "Al–Al": {"least_angstrom": 2.75, "mean_angstrom": 3.79, "film_atoms": 10, "film_atoms_near_the_least": 1, "near_means_within_angstrom": 0.35}, "Al–P": {"least_angstrom": 3.17, "mean_angstrom": 3.93, "film_atoms": 10, "film_atoms_near_the_least": 2, "near_means_within_angstrom": 0.35}}, "in_the_top_angstrom_of_a_cell_of_the_bare_face": "5 O, for the reconstruction under the film", "area_angstrom2": 67.5, "film_principal_strains": [0.0012, -0.0218], "angle_as_laid_between_film_shortest_in_plane_bond_and_face_shortest_repeat_degrees": 29.4, "k_mesh": [5, 2, 1], "electron_barrier_with_HSE06_edges_eV": 2.53, "ceramic_HSE06_gap_on_its_mesh_eV": 7.84, "barrier_range_over_the_middle_atoms_eV": 0.56, "barrier_definition": "The bulk's HSE06 conduction edge, lined up on the electrostatic potential at the slab's middle atoms, less the slab's r²SCAN+rVV10 Fermi level. The range is the span of those atoms' line-ups. That span is between single sites of a thin, relaxed slab, and isn't the mean's error. In 173 test designs the innermost atoms alone moved the mean by at most about 0.25 eV.", "crystals": ["AlPO₄ is indexed in P3221, with a = 4.892 Å, c = 10.889 Å, as DFT relaxed it. It started from the Crystallography Open Database's entry 9006404, which PET-MAD relaxed first."], "structure_relaxed_by_PET_MAD": {"cell_angstrom": [[-1.635, 4.611, 0.0], [-13.004, -4.611, 0.0], [0.0, 0.0, 29.191]], "elements": ["O", "O", "Al", "P", "O", "O", "O", "O", "Al", "P", "O", "O", "O", "O", "P", "Al", "O", "O", "O", "O", "Al", "P", "O", "O", "O", "O", "Al", "P", "O", "O", "O", "O", "P", "Al", "O", "O", "O", "O", "Al", "P", "O", "O", "O", "O", "Al", "P", "O", "O", "O", "O", "P", "Al", "O", "O", "Al", "Al", "Al", "Al", "Al", "Al", "Al", "Al", "Al", "Al", "Al", "Al", "Al", "Al", "Al", "Al", "Al", "Al", "Al", "Al", "Al", "Al", "Al", "Al", "Al", "Al", "Al", "Al", "Al", "Al", "Al", "Al", "Al", "Al", "Al", "Al", "Al", "Al", "Al", "Al"], "positions_angstrom": [[-1.717, 0.103, 5.5], [-8.666, -0.375, 5.698], [-10.153, 0.272, 6.578], [-2.865, 0.334, 6.524], [-6.642, 1.108, 6.206], [-12.234, -3.357, 6.301], [-3.799, -0.872, 6.6], [-11.198, -1.119, 6.672], [-0.454, 0.154, 6.848], [-7.737, 0.216, 6.794], [-3.781, 1.554, 6.367], [-9.745, -3.112, 6.532], [-1.946, 0.547, 7.758], [-8.841, 1.001, 7.563], [-11.101, -2.605, 7.008], [-5.375, 2.04, 6.966], [-7.082, -0.817, 7.722], [-1.296, 3.596, 7.93], [-11.295, -2.778, 8.524], [-5.792, 1.951, 8.684], [-7.218, -1.161, 9.461], [-1.533, 3.453, 9.464], [-3.398, -0.469, 9.555], [-10.554, -0.31, 9.564], [-2.412, 2.233, 9.752], [-8.168, -2.576, 9.836], [-11.553, -1.703, 9.888], [-5.867, 2.903, 9.888], [-0.629, 0.097, 9.94], [-8.132, 0.185, 10.145], [-13.196, -1.265, 10.18], [-5.65, -1.25, 10.162], [-9.579, 0.611, 10.32], [-2.248, 0.601, 10.233], [-5.355, 2.139, 11.124], [-11.073, -2.513, 11.39], [-9.895, 0.556, 11.858], [-2.601, 0.616, 11.977], [-5.632, 1.954, 12.816], [-11.339, -2.58, 12.897], [-1.806, 2.689, 13.179], [-7.326, -1.506, 12.099], [-12.122, -3.834, 13.287], [-6.638, 0.571, 13.362], [-8.362, -2.682, 12.934], [-2.643, 1.405, 13.275], [-12.078, -1.346, 13.398], [-5.04, -1.32, 13.319], [-9.946, -2.575, 13.591], [-4.101, 1.82, 13.608], [-6.513, -0.943, 13.274], [-13.669, -0.846, 13.989], [-2.14, 0.49, 14.392], [-7.329, -1.767, 14.375], [-4.214, 2.149, 16.758], [-2.137, 0.304, 16.183], [-6.821, 1.134, 16.798], [-4.698, -0.669, 16.795], [-9.408, 0.207, 16.787], [-7.285, -1.661, 16.317], [-12.024, -0.659, 16.682], [-9.899, -2.533, 16.749], [-14.618, -1.511, 16.605], [-12.528, -3.393, 16.755], [-3.109, -0.973, 19.074], [-2.624, 1.774, 19.016], [-5.741, -1.907, 19.072], [-5.236, 0.86, 19.075], [-8.316, -2.816, 19.062], [-7.836, -0.085, 19.07], [-10.932, -3.743, 19.067], [-10.448, -0.985, 19.07], [-13.541, -4.664, 19.013], [-13.06, -1.88, 19.026], [-3.661, 0.542, 21.388], [-1.544, -1.302, 21.388], [-6.262, -0.38, 21.388], [-4.144, -2.225, 21.388], [-8.863, -1.302, 21.388], [-6.745, -3.147, 21.388], [-11.464, -2.225, 21.388], [-9.346, -4.069, 21.388], [-14.064, -3.147, 21.388], [-11.946, -4.991, 21.388], [-4.206, 2.079, 23.691], [-2.088, 0.234, 23.691], [-6.807, 1.156, 23.691], [-4.689, -0.688, 23.691], [-9.408, 0.234, 23.691], [-7.29, -1.61, 23.691], [-12.008, -0.688, 23.691], [-9.891, -2.532, 23.691], [-14.609, -1.61, 23.691], [-12.491, -3.454, 23.691]]}, "structure_relaxed_by_DFT": {"cell_angstrom": [[-1.635, 4.611, 0.0], [-13.004, -4.611, 0.0], [0.0, 0.0, 29.191]], "elements": ["O", "O", "Al", "P", "O", "O", "O", "O", "Al", "P", "O", "O", "O", "O", "P", "Al", "O", "O", "O", "O", "Al", "P", "O", "O", "O", "O", "Al", "P", "O", "O", "O", "O", "P", "Al", "O", "O", "O", "O", "Al", "P", "O", "O", "O", "O", "Al", "P", "O", "O", "O", "O", "P", "Al", "O", "O", "Al", "Al", "Al", "Al", "Al", "Al", "Al", "Al", "Al", "Al", "Al", "Al", "Al", "Al", "Al", "Al", "Al", "Al", "Al", "Al", "Al", "Al", "Al", "Al", "Al", "Al", "Al", "Al", "Al", "Al", "Al", "Al", "Al", "Al", "Al", "Al", "Al", "Al", "Al", "Al"], "positions_angstrom": [[-1.717, 0.103, 5.5], [-8.666, -0.375, 5.698], [-10.153, 0.272, 6.578], [-2.865, 0.334, 6.524], [-6.642, 1.108, 6.206], [-12.234, -3.357, 6.301], [-3.799, -0.872, 6.6], [-11.198, -1.119, 6.672], [-0.454, 0.154, 6.848], [-7.737, 0.216, 6.794], [-3.781, 1.554, 6.367], [-9.745, -3.112, 6.532], [-1.946, 0.547, 7.758], [-8.841, 1.001, 7.563], [-11.101, -2.605, 7.008], [-5.375, 2.04, 6.966], [-7.082, -0.817, 7.722], [-1.296, 3.596, 7.93], [-11.295, -2.778, 8.524], [-5.792, 1.951, 8.684], [-7.218, -1.161, 9.461], [-1.533, 3.453, 9.464], [-3.398, -0.469, 9.555], [-10.554, -0.31, 9.564], [-2.412, 2.233, 9.752], [-8.168, -2.576, 9.836], [-11.553, -1.703, 9.888], [-5.867, 2.903, 9.888], [-0.629, 0.097, 9.94], [-8.136, 0.187, 10.118], [-13.193, -1.259, 10.156], [-5.649, -1.234, 10.129], [-9.581, 0.612, 10.336], [-2.253, 0.598, 10.268], [-5.37, 2.135, 11.114], [-11.08, -2.562, 11.337], [-9.881, 0.55, 11.863], [-2.631, 0.559, 11.976], [-5.649, 1.971, 12.825], [-11.346, -2.628, 12.851], [-1.804, 2.655, 13.065], [-7.331, -1.534, 12.09], [-12.105, -3.896, 13.221], [-6.668, 0.583, 13.293], [-8.329, -2.715, 12.999], [-2.65, 1.394, 13.258], [-12.106, -1.4, 13.321], [-5.049, -1.288, 13.274], [-9.953, -2.592, 13.538], [-4.105, 1.827, 13.568], [-6.527, -0.932, 13.254], [-13.69, -0.903, 13.97], [-2.154, 0.504, 14.389], [-7.323, -1.733, 14.376], [-4.197, 2.18, 16.726], [-2.098, 0.348, 16.195], [-6.8, 1.177, 16.709], [-4.684, -0.626, 16.733], [-9.4, 0.26, 16.643], [-7.28, -1.6, 16.374], [-12.001, -0.605, 16.64], [-9.896, -2.479, 16.689], [-14.576, -1.457, 16.515], [-12.502, -3.339, 16.696], [-3.09, -0.939, 19.018], [-2.601, 1.793, 18.961], [-5.738, -1.891, 19.004], [-5.23, 0.886, 19.023], [-8.3, -2.798, 18.978], [-7.83, -0.073, 18.977], [-10.923, -3.727, 19.017], [-10.44, -0.951, 18.998], [-13.534, -4.652, 18.937], [-13.059, -1.856, 18.957], [-3.658, 0.554, 21.348], [-1.54, -1.29, 21.348], [-6.258, -0.368, 21.348], [-4.141, -2.213, 21.348], [-8.859, -1.29, 21.348], [-6.742, -3.135, 21.348], [-11.46, -2.213, 21.348], [-9.342, -4.057, 21.348], [-14.061, -3.135, 21.348], [-11.943, -4.979, 21.348], [-4.203, 2.091, 23.651], [-2.085, 0.246, 23.651], [-6.803, 1.168, 23.651], [-4.686, -0.676, 23.651], [-9.404, 0.246, 23.651], [-7.286, -1.598, 23.651], [-12.005, -0.676, 23.651], [-9.887, -2.52, 23.651], [-14.606, -1.598, 23.651], [-12.488, -3.442, 23.651]]}, "notes_on_the_results": {"warnings": ["The face's reconstructions come from short searches, so the film or the bare face may prefer yet another.", "By PET-MAD's energies of known phases, these two would react, by 0.73 eV an atom. This is their contact before any new phase has grown."]}, "run_times": ["search of a film's placings with PET-MAD (94 atoms): 69 s on 16 vCPUs (Intel Xeon).", "r²SCAN+rVV10 relaxation of a slab, 5 runs (40 to 94 atoms): 14 to 232 s each on 16 vCPUs (AMD EPYC, Intel Xeon).", "r²SCAN+rVV10 single point of a bare slab, 2 runs (54 atoms): 24 to 46 s each on 16 vCPUs (Intel Xeon).", "r²SCAN+rVV10 single point of a bare film in the DFT code, 2 runs (40 atoms): 17 to 26 s each on 16 vCPUs (Intel Xeon).", "r²SCAN+rVV10 single point of a joined cell, 2 runs (94 atoms): 40 to 47 s each on 16 vCPUs (Intel Xeon).", "r²SCAN+rVV10 single point of a crystal (18 atoms): 4 s on 16 vCPUs (AMD EPYC).", "HSE06 single point of a crystal (18 atoms): 16 s on 16 vCPUs (Intel Xeon).", "search of a film's placings with PET-MAD (94 atoms): 80 s on 16 vCPUs (Intel Xeon).", "r²SCAN+rVV10 relaxation of a joined cell (94 atoms): 252 s on 16 vCPUs (Intel Xeon).", "r²SCAN+rVV10 relaxation of a bare slab, 3 runs (54 atoms): 75 to 987 s each on 16 vCPUs (Intel Xeon).", "r²SCAN+rVV10 relaxation of a bare film in the DFT code, 2 runs (40 atoms): 64 to 69 s each on 16 vCPUs (Intel Xeon)."]}